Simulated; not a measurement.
{"formula": "MnSi4P4", "space_group": "P1", "property": "band gap", "method": {"name": "HSE06, without phonons or spin–orbit coupling", "program": "dft", "known_error": "In our tests HSE06 and r²SCAN disagreed on which magnets are half-metals, as on Co₂MnSi and Co₂FeSi, and we have no test of one spin's gap against measurement."}, "notes": ["The run keeps the crystal's symmetry, so it could miss a gap that needs orbitals or charges to order.", "HSE06 exaggerates a metal's splitting of the spins, and can make a half-metal of one that really has no such gap, or no moments.", "The remaining notes are on the crystal's structure and ground state.", "r²SCAN can give a metal moments that are too large, or that the real one lacks, and can choose the wrong order."], "values": {"band_gap_eV": 0.0, "gap_of_one_spin_eV": 1.73}, "structure": {"cell": {"a": 4.923, "b": 5.604, "c": 6.11, "alpha": 85.63, "beta": 68.17, "gamma": 70.49}, "sites": [["Mn", "1a", 0, 0, 0], ["Si", "1a", 0.2377, 0.3352, 0.4303], ["Si", "1a", 0.3497, 0.593, 0.8815], ["Si", "1a", 0.6796, 0.7691, 0.2158], ["Si", "1a", 0.8438, 0.966, 0.6919], ["P", "1a", 0.1593, 0.0081, 0.3102], ["P", "1a", 0.3332, 0.2175, 0.7633], ["P", "1a", 0.6282, 0.3987, 0.1169], ["P", "1a", 0.7643, 0.6363, 0.561]], "relaxed_in": "r²SCAN", "starting_structure": "a calculated one from the Alexandria database"}, "ground_state": {"method": "r²SCAN", "program": "dft", "energy_above_hull_meV_per_atom": 33, "band_gap_eV": 0.0, "magnetic_order": "ferromagnetic"}, "notes_on_the_results": {"notes": ["The bands touch, cross or nearly do, so any gap is under 0.05 eV.", "The band edges aren't followed once the gap has closed, so how far the bands overlap or have crossed is unknown.", "It is a half-metal in HSE06: the majority spin has a gap of 1.73 eV, with the Fermi level about 1.0 eV above the gap's lower edge.", "In r²SCAN it is a half-metal too."]}, "run_times": {"this_property": ["HSE06 single point with band energies (9 atoms, 120 k-points, bands at 13 k-points, spin-polarised): 2.9 min on 16 vCPUs (AMD EPYC).", "HSE06 single point (9 atoms, 120 k-points, spin-polarised): 5.9 min on 16 vCPUs (AMD EPYC).", "Together these used 2.4 vCPU-hours."]}}